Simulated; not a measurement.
{"title": "Selective deposition: the packing of a layer of SiMe₃(OMe) [methoxytrimethylsilane] on methylated amorphous SiO₂ (a model of SiOCH), with 2.8 Si–CH₃ and 1.4 OH per nm²", "series": [{"series": "Selective deposition: a layer of SiMe₃(OMe) [methoxytrimethylsilane] on each surface", "what_changes": "the surface"}, {"series": "Selective deposition: a layer of each inhibitor on methylated amorphous SiO₂ (a model of SiOCH), with 2.8 Si–CH₃ and 1.4 OH per nm²", "what_changes": "the inhibitor"}], "layer": "a layer of SiC₃H₉ from SiMe₃(OMe), held by Si–O bonds, in place of some of the face's H", "equation": "SiMe₃(OMe) + H* → SiC₃H₉* + CH₄O", "notation": "A star marks what is bound to the surface.", "method": {"slab": "The slab was cut from a glass that the learned potential PET-MAD-S 1.6 quenched from the melt, and that r²SCAN+rVV10 relaxed to zero stress. Its lower part is held, and the cut bonds there are capped with H or OH. That potential chose which silanols to condense, and CH₃ then took the place of four of the six OH that were left. One OH lies in the open, and the other is sheltered, on a Si that also bears a CH₃. r²SCAN+rVV10 relaxed that, and found none of a learned potential's annealed forms lower. For this record DFT relaxed all but the 34 held atoms of the slab's 109 (Si₂₉C₄H₂₀O₅₆), in a periodic cell of 12.05 by 12.04 Å at 91° (1.45 nm²) that is 27.5 Å high.", "dft": "Plane-wave PAW DFT, with a cutoff of 540 eV (around which the plane waves fade out), the Γ point alone, Gaussian smearing of 0.01 eV and a dipole correction. Each gas is one molecule in a box, at the same cutoff. Structures were converged on r²SCAN+rVV10's own forces, nearly always to 0.04 eV/Å, and to 0.1 unless a doubt says otherwise, by our optimiser, in which a learned potential only chooses the next point. Each energy is then a single point with a search for lower electronic states, magnetic ones included. The values in HSE06-D3(BJ), optB88-vdW, rev-vdW-DF2 and ωB97M-V are such single points on r²SCAN+rVV10's structures, and not those methods' own minima or saddles.", "form": "Its form is the product of a first reaction on the clean face: exchange of its OMe with the face's O–H.", "search": "Molecules were added one at a time, from 187 starts in all, which the potential PET-MAD (PET-MAD-S 1.6, learned from r²SCAN without spin), with D3(BJ) added, relaxed and ranked. In that search each took the lowest site that was left, and the earlier ones kept theirs, though DFT may have preferred other sites at each coverage. The best were also annealed from 450 K with a second learned potential. At each listed coverage DFT took a few steps from the best few of each search, and relaxed the lowest. A lower packing may exist.", "lower_forms": "In r²SCAN+rVV10, a start from the face's shape under a tert-butyl inhibitor found the cell with 2 molecules 0.43 eV lower. DFT relaxed each such form, in which molecules or protons have moved, and perhaps some of the face's own atoms and bonds. The energies below are the lowest forms', but the structures, their other properties and the run times are the first search's."}, "known_errors": ["This method's transition states missed our check against measurements: r²SCAN+rVV10 put 18 of 19, mostly of small molecules on silicon and metals, lower against the gas than experiments do, and was off by 0.38 eV on average (76% of their mean size, or 3.7 decades in a rate at 250 °C), and rev-vdW-DF2 by 0.30 eV (59%). A second check judged r²SCAN+rVV10's mean errors by pass marks that we fixed beforehand. Its measurements are mostly of small molecules, and its desorptions mostly of weakly bound ones, near 200 K. The 55 free-energy barriers to desorption from metals were 22% off, mostly too high, which passes, but is no better than guessing one value for all (rev-vdW-DF2 was 30% off, mostly too low, and misses). Without Au and Ag r²SCAN+rVV10's error is 32%, which would miss. The 31 on bare oxides and graphite were 18% off, which passes (rev-vdW-DF2 was 29% off, and misses). The 20 prefactors of desorption were 1.5 decades off, mostly too high, which only just passes, but is no better than guessing one value for all. The 16 free-energy barriers to a first reaction on metals were 26% off, mostly too low, which misses (rev-vdW-DF2 was 26% off, mostly too low, and misses). The 14 free-energy barriers to a layer's decomposition on metals were 51% off, mostly too high, which misses, and is no better than guessing one value for all (rev-vdW-DF2 was 50% off, and misses). The worst was four times too high, in a perfect layer that left its fragments no free site, and 3 more layers gave no value. The 10 chances that a precursor reacts at a collision were 4.2 decades off, too high in 8, which misses, and is no better than guessing one value for all (rev-vdW-DF2 was 4.0 decades off, too high in 8, and misses). About half of those references are our estimates from the dose that saturates a face, whereas the calculation is for its best site. The 12 chances that H₂ or CH₄ reacts at a collision with a metal were 1.6 decades off, too high in 12, which passes (rev-vdW-DF2 was 1.0 decades off, too high in 10, and passes). The 43 full layers' densities were 27% off, which misses. On metals the outcome was right for 42 of 43 molecules that react on heating, and 18 of 27 that leave whole, which misses. Another 5 of its slowest cases hadn't ended. No rate was checked for a precursor of Mo, Ru or Hf, on a native oxide, or for any precursor on a layer.", "Of 30 random early layers that were searched again, twice as hard and from another seed, 28 (nine on conductors) were compared in r²SCAN+rVV10, as the other two had since been given another form. The full layer's count changed in 10 (36%), by one molecule in seven and by two in three, so its density is rough. At the same coverage the mean energy of adding moved by 0.05 eV on average (4% of its mean size), either way. The first molecule's moved by over 0.1 eV in five, and by 0.69 eV (32%) at most.", "This is one patch of 1.5 nm² of one glass, whose sites differ from each other and from other patches'. It has strained small rings, and hollows about 5 Å deep. Its methyls are all on top, where a real low-k film also has them inside, and often pores.", "Every molecule takes one form, that of the first on the clean face, and counts only if it lies about as close to the face as that. Later reactions, such as further bonds to the face or cross-links, are left out, as are the barriers to adding each molecule. The cell holds a whole number of molecules, so the density comes in steps of 0.69 per nm². A real layer has disorder and gaps that so small a cell can't show.", "Energies are electronic ones, extrapolated to no smearing, with no zero-point, thermal or entropy terms and no spin–orbit coupling. They hold for this slab and coverage, and the slab's size wasn't varied for this case.", "These are calculated steps on ideal slabs, and no forecast of whether or where a film grows, even where the methods agree. A rule that we built on such steps called 22 of 50 published cases of selective deposition rightly (44%), where always saying “no selectivity” gets 25.", "The SiOCH slab may not be in its lowest form. "], "doubts": ["Some of these results are doubtful; see the notes after them."], "coverages": {"about": "An energy of adding is the equation's, for each molecule that was added since the row before, and is negative where that is favourable. Heights are those of each molecule's top atom above the clean face's four highest heavy atoms. The hidden share and the widest opening (a circle's diameter) are of the molecules' van der Waals spheres, seen from straight above. The spacing is the mean distance to the nearest molecule's foot. Charges are Bader's, for each molecule's largest fragment. All but the energies are r²SCAN+rVV10's.", "in_order": [{"molecules": 0, "per_nm2": 0.0, "protons_on_the_face": {"O–H": 2}, "dipole_e_Å": -0.13, "levels_from_the_vacuum_eV": {"highest_filled": -7.73, "lowest_empty": -1.43}}, {"molecules": 1, "per_nm2": 0.7, "is": "the full layer", "energy_of_adding_eV": {"r²SCAN+rVV10": -0.44, "rev-vdW-DF2": -0.43, "optB88-vdW": -0.56, "HSE06-D3(BJ)": -0.59, "ωB97M-V": -0.49}, "bonds_to_the_face": {"Si–O": {"for_each_molecule": 1.0, "mean_Å": 1.66}}, "heights_Å": [3.5], "spacing_Å": 12.0, "hidden_share": 0.22, "widest_opening_Å": 9.9, "charge_e": 0.87, "protons_on_the_face": {"O–H": 1}, "dipole_e_Å": 0.05, "levels_from_the_vacuum_eV": {"highest_filled": -7.04, "lowest_empty": -1.19}}, {"molecules": 2, "per_nm2": 1.4, "is": "one more than the full layer", "bonds_to_the_face": {"Si–O": {"for_each_molecule": 1.0, "mean_Å": 1.67}}, "heights_Å": [3.3, 3.4], "spacing_Å": 6.1, "hidden_share": 0.43, "widest_opening_Å": 5.7, "charge_e": 0.86, "dipole_e_Å": 0.24, "levels_from_the_vacuum_eV": {"highest_filled": -6.9, "lowest_empty": -0.98}}]}, "full_layer": {"criterion": "By our own criterion the layer is full once further molecules would each gain over 0.5 eV less than the first, on average. That is the least limit that we use.", "molecules": 1, "per_nm2": 0.7, "count_by_each_method_among_the_listed_coverages": {"r²SCAN+rVV10": 1, "rev-vdW-DF2": 1, "optB88-vdW": 1, "HSE06-D3(BJ)": 1, "ωB97M-V": 1}}, "values": [{"quantity": "the energy of adding the first molecule", "eV": {"r²SCAN+rVV10": -0.44, "rev-vdW-DF2": -0.43, "optB88-vdW": -0.56, "HSE06-D3(BJ)": -0.59, "ωB97M-V": -0.49}, "agreement": "The slab's 5 methods with dispersion agree on the sign, and span 0.16 eV, or 36% of r²SCAN+rVV10's value."}], "structure": {"about": "The full layer as r²SCAN+rVV10 relaxed it, in Å, without the hydrogens on carbon. The vacuum lies along +z.", "cell_in_the_plane": [[12.05, 0.0], [-0.18, 12.04]], "molecules": ["Si 11.64 0.30 17.28; C 11.03 1.55 18.51; C 10.78 -1.34 17.50; C 13.48 0.11 17.35"], "atoms_of_the_face_that_they_are_bonded_to": "O 11.27 0.89 15.78"}, "notes_on_the_results": {"doubts": ["By r²SCAN+rVV10 this form wouldn't be taken up in 100 s at 100 Pa and then stay for a second, between 100 and 300 °C, so the layer may not form.", "The layer that we call full hides 22% of the face, not counting the face's own groups, and has an opening 9.9 Å wide. Molecules in another form might fill that."]}, "run_times": ["search for a layer's packing with the learned potential PET-MAD and D3(BJ), 3 runs (122 to 148 atoms): 2 to 331 s each on 32 vCPUs (AMD EPYC, Intel Xeon).", "r²SCAN+rVV10 relaxation, with the learned potential PET-MAD choosing the steps, 2 runs (109 atoms): 27 to 83 s each on 16 vCPUs (AMD EPYC).", "r²SCAN+rVV10 single point, with a search for lower electronic states, 4 runs (109 to 133 atoms): 44 to 192 s each on 16 vCPUs (AMD EPYC, Intel Xeon).", "anneals by molecular dynamics, and relaxations with a learned potential, and not DFT, 2 runs (121 to 133 atoms): 101 to 125 s each on one shared H100.", "r²SCAN+rVV10 start of a relaxation, with the learned potential PET-MAD choosing the steps, 9 runs (121 to 133 atoms): 27 to 79 s each on 16 vCPUs (AMD EPYC, Intel Xeon).", "r²SCAN+rVV10 relaxation of a molecule in the DFT code, with the learned potential PET-MAD choosing the steps, 2 runs (6 to 18 atoms): 16 to 52 s each on 8 vCPUs (AMD EPYC).", "r²SCAN+rVV10 single point of a molecule in the DFT code, with a search for lower electronic states, 2 runs (6 to 18 atoms): 28 to 48 s each on 8 vCPUs (AMD EPYC).", "rev-vdW-DF2 single point, with a search for lower electronic states, 4 runs (109 to 133 atoms): 46 to 119 s each on 16 vCPUs (AMD EPYC).", "optB88-vdW single point, with a search for lower electronic states, 4 runs (109 to 133 atoms): 34 to 79 s each on 16 vCPUs (AMD EPYC).", "HSE06-D3(BJ) single point, with a search for lower electronic states (109 atoms): 15 s on one H100.", "ωB97M-V single point, with a search for lower electronic states (109 atoms): 34 s on one H200.", "HSE06-D3(BJ) single point, with a search for lower electronic states, 3 runs (109 to 133 atoms): 167 to 411 s each on 16 vCPUs (AMD EPYC, Intel Xeon).", "ωB97M-V single point, with a search for lower electronic states, 3 runs (109 to 133 atoms): 568 to 1,237 s each on 16 vCPUs (AMD EPYC, Intel Xeon).", "rev-vdW-DF2 single point of a molecule in the DFT code, with a search for lower electronic states, 2 runs (6 to 18 atoms): 33 to 105 s each on 8 vCPUs (Intel Xeon).", "optB88-vdW single point of a molecule in the DFT code, with a search for lower electronic states, 2 runs (6 to 18 atoms): 32 to 100 s each on 8 vCPUs (Intel Xeon).", "HSE06-D3(BJ) single point of a molecule in the DFT code, with a search for lower electronic states, 2 runs (6 to 18 atoms): 34 to 96 s each on 8 vCPUs (Intel Xeon).", "ωB97M-V single point of a molecule in the DFT code, with a search for lower electronic states, 2 runs (6 to 18 atoms): 85 to 226 s each on 8 vCPUs (Intel Xeon)."]}